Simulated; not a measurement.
{"formula": "Na2YCdF8", "space_group": "Pmmm", "property": "magnetic ground state among collinear orders", "method": {"name": "r²SCAN", "program": "dft", "known_error": "On oxides and halides that come out as metals without a U in our tests, it told rightly whether a magnet has a net moment or is an antiferromagnet in 25 of 44, and gave moments to 32 of 38 that have no magnetic order. Its competing phases and elements may have used any of our builds. Put on one zero, their energies agreed within 0.13 meV per atom in nine of ten, but about one magnetic run in fifty ended in another state."}, "notes": ["The moments are spins alone, and a site's is that within a sphere whose radius is about 0.4 of its atom's shortest bond.", "A label such as F2 counts that element's sites, in the structure's order.", "r²SCAN can give a metal moments that are too large, or that the real one lacks, and can choose the wrong order."], "caution": "Some of these results are doubtful; see the notes after them.", "structure": {"cell": {"a": 3.771, "b": 5.398, "c": 7.609}, "sites": [["Na", "2q", 0, 0, 0.253], ["Y", "1f", 0.5, 0.5, 0], ["Cd", "1h", 0.5, 0.5, 0.5], ["F", "2m", 0, 0.2645, 0], ["F", "2n", 0, 0.2649, 0.5], ["F", "4v", 0.5, 0.2634, 0.2472]], "relaxed_in": "r²SCAN", "starting_structure": "a calculated one from the Alexandria database"}, "values": {"magnetic_order": "ferromagnetic", "kind_of_order_is_decided_in_this_method": false, "net_moment_μB_per_formula_unit": 1.0, "magnetisation_T": 0.075, "site_moments_μB": {"Cd": 0.1, "F2": 0.23, "F3": 0.11}, "spin_polarisation_at_fermi_level_percent": -99, "whole_band_gap_of_the_insulating_spin_eV": 6.36, "list_of_orders": [{"order": "parallel spins", "energy_meV_per_magnetic_atom": 0}, {"order": "spins opposed in none of the F2–F2 pairs at 2.54 Å, none at 2.86 Å and all at 7.61 Å", "energy_meV_per_magnetic_atom": 2.5}, {"order": "parallel spins with another filling of the orbitals", "energy_meV_per_magnetic_atom": 6.3}, {"order": "spins opposed in none of the F2–F2 pairs at 2.54 Å, all at 2.86 Å and none at 7.61 Å", "energy_meV_per_magnetic_atom": 12.2}, {"order": "spins opposed in all of the F2–F2 pairs at 2.54 Å, none at 2.86 Å and none at 7.61 Å", "energy_meV_per_magnetic_atom": 22}]}, "ground_state": {"method": "r²SCAN", "program": "dft", "energy_above_hull_meV_per_atom": 56}, "notes_on_the_results": {"notes": ["By their coarse meshes of k-points, the list's energies can be several meV off.", "The polarisation is averaged over about 0.1 eV, and is negative since it favours the minority spin.", "The magnetic order is undecided, since the lowest states are too close to rank with confidence. One of them has opposed spins and no net moment, and the values are for another.", "This is the lowest state found from 17 collinear starts. The list's distances and energies, per magnetic atom, are from rougher runs with fewer k-points, on the structure relaxed from parallel spins. With the two compared states relaxed and with the full k-points, the best other state lies 1.5 meV per magnetic atom higher. The list leaves out further states, from +17.6 up. The atoms that count as magnetic here are 1/4 of the F.", "The ground state's Fermi level lies about 0.2 eV below a gap of about 6.0 eV, with 1 hole between them for every 12 atoms. It is a half-metal, with its gap in the majority spin. The crystal's carriers and moments are those of holes in its anions' p bands. A functional without exact exchange spreads such holes too far, and so can a hybrid on the same symmetric structure. A real crystal would probably trap them, on single anions or in bonds between two, and not be a magnetic metal."]}}